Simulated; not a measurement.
{"formula": "Na3HgF7", "space_group": "Cm", "property": "band gap", "method": {"name": "HSE06, without phonons or spin–orbit coupling", "program": "dft", "known_error": "We have no test on such magnets, and in our tests on 44 magnetic insulators of 3d metals HSE06 missed the measured gap by 0.7 eV on average."}, "notes": ["The least direct gap is taken within one spin.", "HSE06 with spin–orbit coupling isn't set up here for magnets.", "Spin–orbit coupling, which is left out, may change this gap.", "Coordinates of k are in the reciprocal axes of the conventional cell.", "The remaining notes are on the crystal's structure and ground state.", "The ground state's two gaps alone don't show whether spin–orbit coupling has inverted the bands.", "r²SCAN can choose the wrong magnetic order, or give one to a crystal that really has none."], "caution": "The crystal's structure or ground state is in some doubt; see the notes after the results.", "values": {"band_gap_eV": 0.87, "gap_type": "indirect", "valence_top_at": "Γ", "conduction_bottom_at": "zone-boundary point k = (1, 0, −0.5)", "least_direct_gap_eV": 1.16, "least_direct_gap_at": "zone-boundary point k = (0.5, 0.5, −0.5)", "band_gap_with_spin_orbit_eV": null, "sizes_of_the_largest_moments_within_atomic_spheres_μB": {"Hg": 0.56, "F": 0.25}}, "structure": {"cell": {"a": 7.869, "b": 7.5, "c": 6.287, "beta": 124}, "sites": [["Na", "2a", 0, 0, 0], ["Na", "4b", -0.0019, 0.2649, 0.4594], ["Hg", "2a", 0.5261, 0, 0.98], ["F", "2a", -0.0666, 0, 0.2939], ["F", "2a", 0.3447, 0, 0.1327], ["F", "2a", 0.6502, 0, 0.7533], ["F", "4b", 0.1429, 0.2749, 0.221], ["F", "4b", 0.365, 0.2127, 0.724]], "relaxed_in": "r²SCAN", "starting_structure": "a calculated one from the Alexandria database"}, "ground_state": {"method": "r²SCAN", "program": "dft", "energy_above_hull_meV_per_atom": 42, "band_gap_eV": 0.08, "band_gap_with_spin_orbit_eV": 0.11, "magnetic_order": "ferromagnetic", "kind_of_order_is_decided_in_this_method": false}, "notes_on_the_results": {"notes": ["Both edges belong to the minority spin.", "The remaining notes are on the crystal's structure and ground state.", "The crystal's relaxation moved far from the starting structure.", "The magnetic order is undecided, since the lowest states are too close to rank with confidence."]}, "run_times": {"this_property": ["HSE06 single point with band energies (11 atoms, 45 k-points, bands at 5 k-points, spin-polarised): 31 s on 16 vCPUs (AMD EPYC).", "HSE06 single point with band energies (11 atoms, 45 k-points, bands at 7 k-points, spin-polarised): 50 s on 16 vCPUs (Intel Xeon).", "Together these used 22 vCPU-minutes."]}}